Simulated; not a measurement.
{"formula": "Cr2VO5", "space_group": "I4_1/amd", "property": "Bader charges", "method": {"name": "r²SCAN+U (U = 1 eV on Cr and 1 eV on V), with Bader's analysis of the density", "program": "our DFT code", "known_error": "In our tests on over 100 crystals, our DFT code's and VASP's mean charges of an element differed by 0.01 e in the median, and by about 0.3 e at most, in perchlorates, where our DFT code's match a calculation with all the electrons."}, "notes": ["A Bader charge is not an oxidation state: in a salt it's usually smaller, and in an alloy it also counts how the atoms share the space.", "Our own script averages the atoms' charges, and gives any maximum of the density on a bond between two like atoms of a non-metal or metalloid to those atoms.", "The remaining notes are on the crystal's structure and ground state.", "In our tests on oxides, the gap in r²SCAN with a U missed measured ones by 0.5 eV on average, and was about as often too wide as too narrow.", "r²SCAN+U can choose the wrong magnetic order, or give one to a crystal that really has none."], "caution": "The crystal's structure or ground state is in some doubt; see the notes after the results.", "values": {"mean_charges_e": {"Cr": 1.88, "V": 2.16, "O": -1.18}, "mean_basin_volumes_Å3": {"Cr": 8.3, "V": 8.2, "O": 14.0}}, "structure": {"origin_choice": 2, "cell": {"a": 5.506, "c": 12.516}, "sites": [["Cr", "8c", 0, 0, 1], ["V", "4b", 0, 0.25, 0.375], ["O", "4a", 0, 0.75, 0.125], ["O", "16h", 0, 0.0191, 0.7013]], "relaxed_in": "r²SCAN+U (U = 1 eV on Cr and 1 eV on V)", "starting_structure": "a calculated one from the Alexandria database"}, "ground_state": {"method": "r²SCAN+U", "program": "our DFT code", "energy_above_hull_meV_per_atom": 84, "magnetic_order": "ferromagnetic"}, "notes_on_the_results": {"notes": ["The remaining notes are on the crystal's structure and ground state.", "The gap depends on the magnetic order: on the k-points of the final runs in r²SCAN+U, an order with opposed spins at +12.9 meV per Cr or V atom has a gap about 0.4 eV wider than the given order's."]}, "run_times": {"this_property": ["Our DFT code, r²SCAN+U single point with Bader charges (16 atoms, 200 k-points, spin-polarised): 51 s on 4 vCPUs (AMD EPYC)."]}}